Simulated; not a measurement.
{"formula": "Tl2MnZr2S6", "space_group": "C2/m", "property": "magnetic ordering temperature, exchange couplings and magnons", "method": {"name": "r²SCAN+rVV10 fit to collinear orders' energies, with a classical Monte Carlo", "program": "The DFT code and UppASD 6.0.2", "known_error": "On insulators in our tests, it came within a quarter of the measured ordering temperature for 8 of 17, and was mostly too high."}, "notes": ["The couplings are from the energies of collinear orders, with the relaxed crystal held. 10 runs were made, in cells of up to 22 atoms. The k-meshes have 18 to 24 points.", "The Curie–Weiss temperature is much rougher than an ordering temperature, and can have the wrong sign where couplings compete.", "With the same couplings, quantum spins S would have mean-field and Curie–Weiss temperatures (S + 1)/S times as large as these classical ones.", "For Cr, Mn, Fe and Ni, r²SCAN's couplings are about 1.2 to 2.2 times too strong (judging by Alaei et al., arXiv:2504.15764). Classical spins order too low, which partly hides that in the temperature.", "The values leave out spin–orbit coupling.", "The remaining notes are on the crystal's structure and ground state.", "Without a U, the gap in r²SCAN+rVV10 of a compound with moments on an open d shell can be several times too narrow.", "r²SCAN+rVV10 can choose the wrong magnetic order, or give one to a crystal that really has none."], "caution": "Some of these results are doubtful; see the notes after them.", "values": {"neel_temperature_K": null}, "structure": {"cell": {"a": 6.421, "b": 11.115, "c": 7.802, "beta": 105.65}, "sites": [["Tl", "4g", 0, 0.1653, 0], ["Mn", "2c", 0, 0, 0.5], ["Zr", "4h", 0, 0.3331, 0.5], ["S", "4i", 0.274, 0, 0.3095], ["S", "8j", 0.2324, 0.1684, 0.6921]], "relaxed_in": "r²SCAN+rVV10", "starting_structure": "a calculated one from the Alexandria database"}, "ground_state": {"method": "r²SCAN+rVV10", "program": "dft", "energy_above_hull_meV_per_atom": 2, "magnetic_order": "antiferromagnetic"}, "notes_on_the_results": {"notes": ["The fit is too poor for any of the figures below to be given as a value. Such a misfit comes from couplings of more than two spins, from orbitals that are filled differently in different orders, or from longer couplings than could be fitted.", "They are fitted to E = −Σ J e·e over pairs of unit vectors, so a positive J favours parallel spins. There are 4 couplings, out to 8.7 Å, which take in those of longer bonds. Of the couplings, 3 are too small to tell from none, and taken as none. The fit misses the energies by 0.33 meV per spin, where those energies span 4.0 meV per spin. The spins are Mn 5.0 μB, by the orders' net moments.", "The chief couplings in meV, each with the first atom's number of such neighbours and how their spins lie: Mn–Mn −1.78 (2 at 6.42 Å, opposed).", "All of one atom's couplings add up to: Mn +3.57 meV. In such a sum each counts as positive where it favours this order. In the model, parallel spins lie 3.6 meV per spin above this order, with the structure held.", "In the model this order is stable against every small turn, so no spiral, canting or other order lies lower.", "In a classical Monte Carlo (UppASD) it orders at 0.47 K, against 14 K in mean field. Its couplings of over a twentieth of the strongest join the spins only into chains. The Monte Carlo's figure then rests on what little holds the order together, and on the shape of the sample that was simulated, so it isn't given as a value. Whether and where the real crystal orders would also depend on quantum fluctuations and on the anisotropy, which is left out. The Curie–Weiss temperature is −14 K for these classical spins.", "Magnons, by UppASD's linear spin-wave theory without anisotropy: their band is 1.4 meV wide, and long waves travel at 1.4 km/s in the fastest direction. The long waves' speed in the slowest direction couldn't be settled."]}, "run_times": {"this_property": ["r²SCAN+rVV10 single point, 10 runs (22 atoms, spin-polarised): from 9 s (18 k-points) to 23 s (24 k-points) on 16 vCPUs (Intel Xeon), summing to 2.4 min.", "UppASD, classical Heisenberg Monte Carlo temperature scan with the model's ground state and spin waves (2 spins and 2 couplings per cell, supercells of some thousands of spins): 20 s on 16 vCPUs (AMD EPYC).", "Together these used 44 vCPU-minutes."]}}